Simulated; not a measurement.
{"formula": "Rb2Te3", "space_group": "Pnma", "property": "effective masses", "method": {"name": "r²SCAN+rVV10 without spin–orbit coupling or phonons, as the bare bands' conductivity masses, averaged over each edge's carriers at 300 K", "program": "The DFT code and BoltzTraP2 26.3.1", "known_error": "In our tests against HSE06 with spin–orbit coupling, r²SCAN's mean masses were 8% off for the electrons of 12 semiconductors and 13% off for the holes of nine, which were mostly too light."}, "notes": ["A carrier's mass is the harmonic mean over directions.", "The distance to the next band is the least at one k-point, among the states within 0.1 eV of the edge.", "Spin–orbit coupling on its heavy atoms can change the masses markedly.", "Coordinates of k are in the reciprocal axes of the conventional cell.", "The remaining notes are on the crystal's structure and ground state.", "Without spin–orbit coupling, a narrow gap in r²SCAN+rVV10 of a compound of Sb, Te, Hg or Tl can be too wide as well as too narrow."], "values": {"electron_mass_mₑ": 0.35, "electron_masses_by_direction_mₑ": {"along a": 0.17, "along c": 0.42, "along b": 14}, "electron_density_of_states_mass_mₑ": 1.3, "effective_density_of_conduction_states_at_300_K_per_cm3": 3.7e+19, "conduction_bottom_at": "near k = (0, 0, 0.22)", "distance_to_the_next_conduction_band_eV": 0.0, "hole_mass_mₑ": 1.4, "hole_masses_by_direction_mₑ": {"along a": 0.97, "along c": 1.1, "along b": 7.4}, "hole_density_of_states_mass_mₑ": 2.7, "effective_density_of_valence_states_at_300_K_per_cm3": 1.1e+20, "valence_top_at": "near k = (0.17, 0, 0)", "distance_to_the_next_valence_band_eV": 0.0}, "structure": {"cell": {"a": 16.203, "b": 10.618, "c": 4.646}, "sites": [["Rb", "8d", 0.1234, 0.0314, 0.2188], ["Te", "4c", 0.0139, 0.25, 0.7024], ["Te", "4c", 0.2413, 0.25, 0.7822], ["Te", "4c", 0.376, 0.25, 0.1744]], "relaxed_in": "r²SCAN+rVV10", "starting_structure": "a measured one from the Crystallography Open Database"}, "ground_state": {"method": "r²SCAN+rVV10", "program": "dft", "energy_above_hull_meV_per_atom": 0, "magnetic_order": "none"}, "run_times": {"this_property": ["r²SCAN+rVV10 single point with band energies, 7 runs (20 atoms, 36 k-points): from 11 s (bands at 2 k-points) to 88 s (bands at 320 k-points) on 16 vCPUs (AMD EPYC), summing to 5.7 min.", "BoltzTraP2, band interpolation and Boltzmann transport (20 atoms, 8 bands, 610 irreducible k-points): 13 s on 4 vCPUs (Intel Xeon).", "Together these used 92 vCPU-minutes."]}}